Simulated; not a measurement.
{"material": "amorphous SiO₂/largely crystalline HfO₂ with an oxide layer of 75% Dy and 25% Ta", "family": "dipole layers between amorphous silica and largely crystalline hafnia", "design": {"dopant": "Dy", "codopant": "Ta", "share": 25}, "added_cations_1e14_per_cm2": {"Dy": 5.44, "Ta": 1.81}, "method": "Learned potentials made this structure. NEP89 quenched the two films, and PET-MAD relaxed them, and then, with every mass set to 25 u, melted the middle of the stack at 5000 K, held it at 3200 K for 4.5 ps, cooled it to 1400 K in 9 ps and then to 100 K, and relaxed it. r²SCAN in our DFT code at 500 eV (PAW, Γ point, dipole correction) then relaxed it for up to 12 steps, towards 0.12 eV/Å. Atoms tagged 0 stayed where the potentials put them, and those tagged 2 moved as one body. The undoped stacks' and crystalline oxides' values were calculated beforehand in our DFT code, with the same PAW files. A threshold shift is the vacuum step of a blank, which is the same stack with a layer of HfO₂, less this stack's. The learned potential is poor for open 4f shells, so it melted Y in place of Dy, and only the DFT relaxation tells the two apart. There Dy is trivalent, with its 4f electrons held in the core, so their levels are left out of the gap.", "check_against_measurements": "This method missed its check: for six elements, differences between mean shifts were 0.32 V off, where 0.25 was allowed and predicting no change gives 0.44. That supports a large change's direction, and not its size. The other quantities are unchecked. Measured with Dy alone, in other stacks: about −0.25 V from a 1 nm cap, of which an unknown share reached the interface (Van Elshocht et al., Journal of Vacuum Science and Technology B 27, 209, 2009).", "limits": "There is no silicon channel, gate metal or fixed charge, and the layer was put at the interface by hand. The potentials have no explicit long-range electrostatics. PET-MAD's energies favour large dipoles more than r²SCAN's do, so it probably exaggerates differences between layers. The slab's free faces can set its gap. The melt's height is fixed by an assumed volume for each oxide, which the added thickness mostly repeats.", "note": "This is one small glass. Its step scatters from glass to glass by 0.6 to 1.2 V, depending on the layer, so only the mean of many is a prediction. A state's shares are as our DFT code divides it among the atoms, and another division would give other shares.", "caution": "Some of these results are doubtful; see the notes after them.", "zero_of_the_shifts": "The blank only adds HfO₂ to HfO₂, which should shift nothing, yet its vacuum step lies 0.26 ± 0.05 V from that of the stack with no layer, for an unknown cause. So the zero of these shifts is unsure by about that much, and those from the blank were mostly more negative than the measured ones.", "threshold_shift_of_all_cells_V": {"mean": -0.302, "standard_error": 0.072, "cells": 127, "mean_from_the_stack_with_no_layer": -0.039}, "r2SCAN": {"vacuum_step_hafnia_less_silica_eV": -2.104, "slab_gap_eV": 3.153, "highest_filled_state_shares": {"O": 0.95, "Si": 0.02, "Hf": 0.0, "Dy": 0.03, "Ta": 0.0}, "lowest_empty_state_shares": {"O": 0.33, "Si": 0.0, "Hf": 0.13, "Dy": 0.02, "Ta": 0.52}, "threshold_shift_V": 0.765, "largest_force_left_eV_per_angstrom": 0.189, "dopants": {"Dy": {"effective_coordination_number": 5.25, "oxygen_bond_angstrom": 2.241, "share_of_its_oxygens_on_Si": 0.41, "share_of_its_oxygens_on_Hf": 0.59}, "Ta": {"effective_coordination_number": 5.65, "oxygen_bond_angstrom": 2.007, "share_of_its_oxygens_on_Si": 0.31, "share_of_its_oxygens_on_Hf": 0.69}}, "Si_O_Si_bridges": 40, "oxygens_on_one_Si": 16, "O_O_bonds": 0}, "structure_from_the_learned_potentials": {"cell_angstrom": [10.5, 10.5, 30.0], "elements": "O Si O O O O Si O O O Si O O O Si O O Si O Si O Si O O O Si O Si Si O Si Si O O O O Si O O O O O Si O O O O O Si Si Si Si O O O O O O O O Si O O Si Si Si O O Si O Si O Hf O O O Hf Hf Hf O O O Hf Hf O O O Hf Hf O O Hf O O O O Hf O O Hf Hf Hf O O O O O O Hf O Hf O O O O O Hf O Hf Hf O Hf O Hf O O O O O O Hf O Hf O O O O O Hf Hf O O O O O Dy Ta Ta Dy Dy O O Dy O O O O O O O O O Dy Dy O O", "tags": "1010111101100101101110101000101111011100001000010010101001000001011011002222222111221221121211111221122211222111212121212121212122112212121112111111111111111111111111", "positions_angstrom": [[4.096, 2.569, 20.978], [9.276, 6.598, 9.108], [1.183, 9.505, 10.434], [2.996, 5.014, 5.391], [8.557, 2.756, 10.947], [4.993, 9.258, 13.213], [1.09, 6.8, 16.238], [9.05, 0.072, 10.602], [1.563, 6.036, 7.122], [5.83, 5.371, 10.271], [0.095, 0.039, 11.182], [9.256, 2.443, 7.675], [2.486, 1.594, 9.115], [0.876, 0.767, 19.591], [8.118, 1.306, 7.564], [0.583, 1.543, 10.815], [1.874, 2.388, 13.546], [5.619, 5.34, 8.662], [3.046, 10.48, 11.877], [2.802, 9.453, 10.626], [4.0, 4.67, 18.672], [3.418, 9.474, 7.645], [5.5, 9.645, 17.05], [8.483, 7.932, 8.589], [4.673, 1.39, 13.219], [4.455, 5.193, 6.094], [5.246, 6.572, 5.731], [1.819, 4.564, 6.458], [6.509, 1.787, 18.751], [4.248, 5.209, 7.751], [3.871, 0.017, 13.253], [1.47, 2.578, 9.972], [0.228, 4.317, 12.769], [8.425, 6.306, 10.462], [0.328, 7.123, 9.054], [6.178, 7.499, 11.664], [6.26, 1.577, 13.224], [2.192, 3.501, 11.092], [0.644, 3.569, 8.962], [4.739, 2.2, 7.808], [10.146, 8.079, 6.68], [4.772, 8.794, 7.069], [4.749, 7.858, 12.307], [6.522, 4.073, 8.142], [7.016, 1.912, 6.53], [3.622, 9.763, 9.247], [6.17, 6.789, 8.189], [6.876, 1.085, 11.808], [5.922, 2.996, 7.052], [5.887, 7.631, 6.816], [7.968, 1.33, 10.537], [8.675, 8.676, 7.164], [1.704, 5.957, 17.51], [8.685, 10.321, 7.212], [0.134, 10.252, 12.754], [0.257, 4.085, 6.355], [2.465, 3.141, 6.979], [4.384, 6.853, 13.539], [2.119, 8.528, 7.498], [7.323, 1.287, 8.979], [10.026, 3.853, 7.808], [3.101, 0.407, 6.912], [5.366, 3.873, 5.792], [3.341, 5.864, 14.282], [0.922, 7.451, 7.561], [6.983, 6.101, 11.234], [4.166, 5.123, 15.511], [9.201, 5.213, 8.209], [1.711, 3.72, 12.657], [3.526, 8.087, 11.265], [3.167, 1.871, 7.66], [7.318, 8.254, 6.326], [9.745, 2.383, 23.08], [8.39, 9.387, 24.54], [3.14, 5.883, 24.55], [8.39, 5.883, 24.542], [9.758, 5.882, 23.073], [7.089, 4.131, 24.179], [9.758, 9.384, 23.071], [4.262, 2.709, 16.091], [4.668, 7.626, 18.94], [8.384, 10.03, 16.102], [1.843, 7.633, 24.18], [7.095, 7.634, 24.171], [1.365, 3.901, 19.469], [8.332, 0.647, 22.59], [5.94, 2.385, 24.608], [0.733, 2.387, 18.097], [8.258, 7.666, 20.342], [3.082, 4.126, 22.599], [9.505, 4.34, 18.728], [1.836, 0.635, 24.187], [9.602, 5.872, 20.933], [4.152, 9.362, 20.864], [7.178, 5.844, 20.137], [5.152, 0.878, 19.058], [9.004, 8.298, 17.044], [0.688, 2.383, 24.609], [5.611, 4.131, 22.795], [5.891, 3.738, 15.632], [3.098, 4.228, 20.497], [4.506, 5.884, 23.077], [0.362, 4.131, 22.797], [5.95, 5.888, 24.6], [1.468, 7.94, 19.462], [9.421, 2.385, 20.844], [3.094, 7.636, 22.596], [5.61, 0.637, 22.795], [4.494, 2.385, 23.087], [1.345, 0.646, 16.827], [3.164, 7.581, 20.481], [4.438, 5.864, 20.865], [5.951, 9.382, 24.601], [9.36, 1.795, 17.507], [5.621, 7.635, 22.784], [2.849, 2.284, 18.23], [7.089, 0.636, 24.179], [9.679, 9.703, 18.455], [4.505, 9.385, 23.079], [1.195, 9.608, 18.212], [3.132, 2.386, 24.568], [5.601, 5.839, 18.941], [8.333, 4.124, 22.591], [8.405, 4.103, 20.428], [0.699, 5.887, 24.604], [1.932, 5.926, 20.814], [3.139, 9.386, 24.551], [6.798, 3.166, 19.553], [0.362, 0.638, 22.796], [3.081, 0.647, 22.601], [0.529, 5.863, 19.37], [6.686, 8.938, 20.651], [1.837, 4.13, 24.186], [8.382, 2.385, 24.559], [3.161, 9.866, 18.504], [0.373, 7.634, 22.787], [7.376, 5.342, 12.565], [8.345, 7.636, 22.586], [9.313, 0.45, 20.082], [2.986, 4.022, 17.007], [9.527, 9.215, 20.979], [0.698, 9.381, 24.603], [6.329, 5.091, 17.212], [9.457, 1.805, 14.583], [0.752, 8.381, 16.636], [0.95, 0.781, 14.408], [5.717, 9.338, 19.074], [8.317, 1.49, 15.97], [6.479, 9.079, 15.22], [3.164, 0.795, 20.269], [6.564, 2.049, 17.118], [3.108, 10.393, 14.673], [3.748, 0.667, 16.801], [7.615, 7.408, 15.952], [6.427, 3.118, 13.723], [2.144, 6.696, 15.025], [1.16, 3.51, 16.546], [7.274, 8.236, 18.467], [6.833, 0.736, 14.535], [7.966, 3.575, 15.673], [9.418, 6.988, 18.605], [7.506, 0.579, 19.2], [8.557, 5.203, 16.911], [8.729, 3.714, 12.832], [10.053, 6.41, 15.957], [2.792, 4.822, 13.234]]}, "structure_after_r2SCAN": {"cell_angstrom": [10.5, 10.5, 30.0], "elements": "O Si O O O O Si O O O Si O O O Si O O Si O Si O Si O O O Si O Si Si O Si Si O O O O Si O O O O O Si O O O O O Si Si Si Si O O O O O O O O Si O O Si Si Si O O Si O Si O Hf O O O Hf Hf Hf O O O Hf Hf O O O Hf Hf O O Hf O O O O Hf O O Hf Hf Hf O O O O O O Hf O Hf O O O O O Hf O Hf Hf O Hf O Hf O O O O O O Hf O Hf O O O O O Hf Hf O O O O O Dy Ta Ta Dy Dy O O Dy O O O O O O O O O Dy Dy O O", "tags": "1010111101100101101110101000101111011100001000010010101001000001011011002222222111221221121211111221122211222111212121212121212122112212121112111111111111111111111111", "positions_angstrom": [[4.318, 2.875, 20.315], [9.276, 6.598, 9.108], [1.11, 9.528, 10.288], [2.996, 5.014, 5.391], [8.565, 2.812, 10.904], [5.088, 9.506, 12.815], [1.243, 7.166, 15.604], [9.071, 0.134, 10.514], [1.563, 6.036, 7.122], [5.846, 5.387, 10.275], [0.084, 0.058, 11.111], [9.256, 2.443, 7.675], [2.486, 1.594, 9.115], [0.926, 1.029, 19.013], [8.118, 1.306, 7.564], [0.629, 1.585, 10.876], [2.062, 2.701, 13.446], [5.619, 5.34, 8.662], [2.913, 10.575, 11.726], [2.706, 9.479, 10.539], [4.29, 5.046, 18.003], [3.418, 9.474, 7.645], [5.667, 9.932, 16.558], [8.483, 7.932, 8.589], [4.626, 1.602, 12.845], [4.455, 5.193, 6.094], [5.246, 6.572, 5.731], [1.819, 4.564, 6.458], [6.606, 2.062, 18.17], [4.248, 5.209, 7.751], [3.914, 0.191, 12.957], [1.489, 2.591, 9.953], [0.351, 4.541, 12.578], [8.466, 6.26, 10.472], [0.328, 7.123, 9.054], [6.242, 7.717, 11.277], [6.21, 1.797, 12.888], [2.28, 3.574, 10.945], [0.644, 3.569, 8.962], [4.739, 2.2, 7.808], [10.146, 8.079, 6.68], [4.772, 8.794, 7.069], [4.855, 8.068, 11.994], [6.522, 4.073, 8.142], [7.016, 1.912, 6.53], [3.622, 9.763, 9.247], [6.17, 6.789, 8.189], [6.83, 1.084, 11.594], [5.922, 2.996, 7.052], [5.887, 7.631, 6.816], [7.997, 1.383, 10.471], [8.675, 8.676, 7.164], [1.827, 6.28, 16.856], [8.685, 10.321, 7.212], [0.134, 10.188, 12.658], [0.257, 4.085, 6.355], [2.465, 3.141, 6.979], [4.697, 7.076, 13.262], [2.119, 8.528, 7.498], [7.323, 1.287, 8.979], [10.026, 3.853, 7.808], [3.101, 0.407, 6.912], [5.366, 3.873, 5.792], [3.515, 6.17, 13.87], [0.922, 7.451, 7.561], [6.973, 6.225, 11.174], [4.253, 5.428, 15.131], [9.201, 5.213, 8.209], [1.84, 3.959, 12.474], [3.461, 8.145, 11.184], [3.167, 1.871, 7.66], [7.318, 8.254, 6.326], [10.001, 2.688, 22.401], [8.646, 9.692, 23.861], [3.396, 6.188, 23.871], [8.646, 6.187, 23.862], [10.014, 6.186, 22.394], [7.344, 4.435, 23.5], [10.014, 9.689, 22.392], [4.39, 3.016, 15.624], [4.738, 7.984, 18.288], [8.503, 10.256, 15.529], [2.099, 7.937, 23.501], [7.351, 7.938, 23.492], [1.639, 4.278, 18.801], [8.588, 0.952, 21.911], [6.196, 2.69, 23.929], [0.76, 2.729, 17.599], [8.502, 7.933, 19.655], [3.338, 4.43, 21.92], [9.735, 4.551, 18.092], [2.091, 0.94, 23.508], [9.836, 6.17, 20.267], [4.437, 9.694, 20.182], [7.388, 6.102, 19.562], [5.218, 1.208, 18.431], [9.182, 8.509, 16.365], [0.944, 2.688, 23.93], [5.867, 4.435, 22.116], [5.999, 4.066, 15.13], [3.414, 4.575, 19.806], [4.762, 6.188, 22.398], [0.618, 4.435, 22.118], [6.206, 6.193, 23.921], [1.581, 8.213, 18.849], [9.638, 2.668, 20.176], [3.35, 7.94, 21.916], [5.866, 0.942, 22.116], [4.749, 2.689, 22.407], [1.381, 0.975, 16.323], [3.332, 7.904, 19.805], [4.694, 6.227, 20.204], [6.207, 9.686, 23.922], [9.399, 2.0, 17.056], [5.876, 7.939, 22.104], [2.93, 2.553, 17.721], [7.344, 0.941, 23.5], [9.682, 9.846, 17.909], [4.761, 9.69, 22.4], [1.242, 9.929, 17.656], [3.387, 2.691, 23.889], [5.9, 6.323, 18.259], [8.588, 4.429, 21.912], [8.593, 4.386, 19.779], [0.954, 6.191, 23.925], [2.195, 6.232, 20.16], [3.395, 9.691, 23.872], [7.015, 3.354, 19.036], [0.618, 0.942, 22.117], [3.336, 0.952, 21.922], [0.754, 6.178, 18.735], [7.002, 9.275, 20.027], [2.093, 4.435, 23.507], [8.638, 2.69, 23.88], [3.196, 10.162, 17.961], [0.628, 7.938, 22.108], [7.329, 5.654, 12.612], [8.601, 7.94, 21.907], [9.359, 0.719, 19.471], [3.063, 4.289, 16.52], [9.773, 9.509, 20.344], [0.954, 9.685, 23.924], [6.63, 5.398, 16.626], [9.544, 2.006, 14.096], [0.88, 8.723, 16.031], [1.058, 0.997, 14.056], [5.868, 9.648, 18.553], [8.39, 1.709, 15.47], [6.582, 9.299, 14.725], [3.255, 1.137, 19.642], [6.698, 2.416, 16.571], [3.218, 10.539, 14.391], [3.901, 0.963, 16.323], [7.762, 7.638, 15.348], [6.395, 3.35, 13.243], [2.34, 7.14, 14.436], [1.198, 3.816, 16.048], [7.238, 8.194, 17.897], [6.784, 1.038, 14.24], [8.113, 3.81, 15.028], [9.576, 7.183, 17.909], [7.529, 0.76, 18.534], [8.823, 5.424, 16.238], [8.814, 4.006, 12.641], [10.222, 6.757, 15.26], [2.951, 5.123, 12.841]]}, "notes_on_the_results": {"known_limit": "Where our DFT code holds a lanthanide's 4f shell in the core, it uses pslibrary's PAW files with an added f projector. That projector was set by agreement with VASP, so a repeat in VASP isn't wholly independent. "}, "run_times": ["melt and quench of 2 cells with the learned potential PET-MAD, 64 runs (166 atoms): 2,088 to 6,981 s each on 4 vCPUs (AMD EPYC, Intel Xeon).", "r²SCAN relaxation in our DFT code, 127 runs (166 atoms): 126 to 1,321 s each on 16 vCPUs (AMD EPYC, Intel Xeon).", "HSE06 single point in our DFT code, 4 runs (166 atoms): 553 to 970 s each on 16 vCPUs (AMD EPYC, Intel Xeon)."]}